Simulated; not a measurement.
{"material": "amorphous WO₃", "defect": "electrons trapped by the film itself, singly and as a closed-shell pair", "method": "These results are calculated by density functional theory, in the hybrid HSE06 unless a key names another functional. The film is modelled by 6 periodic cells, with no surface, which were chosen from 7 for a low energy and a wide gap. First the learned potential PET-MAD-S 1.6 quenched them from the melt at about 70 K/ps, with springs to keep hot anions from pairing. r²SCAN then aged each by keeping whichever of over 100 local disturbances lowered it, and r²SCAN+rVV10 relaxed it to zero stress. Plain r²SCAN then relaxed its atoms once more. Each site is one cell, with the deepest trap that was found in it at each charge. A pair can lie elsewhere than a single carrier, or switch several bonds, so U needn't be one trap's. Our plane-wave PAW DFT code relaxed each charge at fixed volume and spin, first in r²SCAN (500 eV) from distorted starts and from the neighbouring charges' structures, and then in HSE06 (450 eV) from the best of those, at Γ. Spin–orbit coupling and zero-point motion are left out. Charged cells have Kumagai and Oba's correction, and vertical levels that of Gake et al., both in our own code, with the film's dielectric constants from perturbation theory in r²SCAN, at Γ in one to three of its cells.", "known_error": "In our tests, mostly on vacancies, H and main-group guests in oxides and nitrides, a site's thermodynamic level in HSE06 moved by 0.05 eV in VASP at the same structures (root mean square), by 0.2 in a cell four times as large, and by 0.2 with 60% more starts, which moved a mean of six sites by 0.1. Most hardly moved, and a few by 1 eV or more. Those starts moved HSE06's vertical levels by 0.4 eV, and formation energies in both HSE06 and r²SCAN by 0.2, apart from two sites in Si₃N₄. Where we compared them, HSE06's gaps of such cells lay from about 1.5 eV under measured ones (SiO₂ and AlN) to about 1 over (Nb₂O₅), so whether a level near an edge is in a real film's gap isn't settled.", "check_against_measurements": "In HSE06, eleven vertical levels in amorphous oxides were 0.9 eV from measured absorption, photoemission and detrapping energies (root mean square), which misses our bar of 0.6, though an absorption also has the attraction that these leave out. The error in a change was 1.2 eV, against 2.1 for predicting none. HSE06's thermodynamic levels in two silicate glasses failed against redox potentials in melts: under 80% of pairs were in order, and changes were worse than predicting none. A melt compensates each charge and these cells don't, and the errors follow the defect's charge, by about 1 eV for each unit.", "definitions": "A level is the Fermi level at which two relaxed charges are equal in energy, whatever barrier lies between them. A vertical level keeps the atoms of its first charge, and has no attraction between electron and hole. Each method's edges are its own highest filled and lowest empty levels of the same cell with nothing added. They can be tail states, and they and the film's own traps can lie on the miscoordinated atoms that a fast quench leaves. U is the level at which a charge gains an electron less that at which it loses one. A carrier counts as spread if under about half of it lies in a sphere of 15 atoms' volume. So small a cell can't hold a shallow, hydrogen-like state. A state with no unpaired electron is spin-restricted. Each method has its own state of each charge, which is the lowest that it found, except that one with a spread carrier has to be 0.7 eV lower to count. Charges that weren't tried can be lower, as the film itself can trap further carriers. A bond is any contact within 0.45 Å of the covalent radii's sum that no third atom bridges at over 80°. An atom's spin or share is that in its Voronoi cell.", "charges_tried": ["0", "−1", "−2"], "site": "6 of 6", "the_host_cells_atoms_by_number_of_bonds_in_r2scan": {"O": {"1": 21, "2": 57, "3": 3}, "W": {"4": 4, "5": 10, "6": 13}}, "structure_before_relaxing_made_from_the_r2scan_host": {"lattice_angstrom": [[12.818, -0.626, 0.386], [-0.634, 13.418, -0.146], [0.397, -0.143, 13.068]], "positions_angstrom": {"O1": [1.51, 5.16, 4.54], "O2": [4.55, 10.48, 3.05], "O3": [9.74, 9.79, 2.03], "O4": [10.99, 12.22, 1.37], "O5": [0.11, 6.34, 6.6], "O6": [12.67, 10.28, 1.4], "O7": [3.08, 13.55, 7.87], "O8": [0.74, 8.16, 2.77], "O9": [7.07, 10.0, 2.17], "O10": [9.64, 12.09, 12.38], "O11": [1.46, 9.26, 10.87], "O12": [0.06, 8.62, 5.39], "O13": [5.07, 10.85, 0.42], "O14": [7.03, 4.53, 1.47], "O15": [9.37, 3.43, 2.21], "O16": [4.3, 1.3, 5.7], "O17": [1.73, 8.74, 7.62], "O18": [1.25, 0.39, 7.02], "O19": [3.68, 3.66, 4.48], "O20": [5.0, 13.12, 2.47], "O21": [11.99, 0.79, 12.95], "O22": [4.02, 8.7, 11.58], "O23": [7.78, 6.25, 3.57], "O24": [12.68, 12.21, 3.57], "O25": [4.4, 11.35, 11.08], "O26": [12.05, 1.22, 8.35], "O27": [1.98, 10.83, 3.9], "O28": [2.11, 11.34, 6.67], "O29": [3.83, 9.26, 5.94], "O30": [6.47, 2.17, 0.2], "O31": [-1.19, 9.17, 7.66], "O32": [0.16, 3.59, 6.24], "O33": [1.64, 0.34, 9.79], "O34": [12.13, 8.07, 13.01], "O35": [10.97, 7.43, 2.47], "O36": [5.68, 8.25, 3.86], "O37": [4.65, 11.35, 7.49], "O38": [1.65, 1.95, 4.9], "O39": [4.26, 2.11, 2.54], "O40": [10.07, 9.41, 12.48], "O41": [11.84, 9.55, 3.78], "O42": [2.25, 11.33, 9.26], "O43": [6.48, 0.33, 7.08], "O44": [8.61, 3.79, -0.59], "O45": [3.12, 0.14, 3.64], "O46": [8.27, 9.63, 4.52], "O47": [7.62, 7.46, 6.26], "O48": [11.5, 10.67, 6.2], "O49": [10.76, 1.0, 2.56], "O50": [3.85, 9.32, 8.99], "O51": [3.88, 8.53, 1.45], "O52": [2.83, 11.77, 1.5], "O53": [11.77, -0.79, 10.61], "O54": [11.85, 0.47, 5.69], "O55": [2.2, 6.17, 1.03], "O56": [5.01, 5.5, 3.34], "O57": [4.21, 12.28, 4.95], "O58": [10.28, 10.19, 9.89], "O59": [10.66, 4.45, 6.4], "O60": [8.38, 12.39, 1.83], "O61": [3.65, 6.07, 6.01], "O62": [10.01, 11.61, 3.8], "O63": [8.9, 14.14, 9.65], "O64": [2.97, 7.12, 3.47], "O65": [6.19, 7.43, 1.42], "O66": [2.41, 10.97, 12.31], "O67": [12.0, 5.85, 4.47], "O68": [-0.27, 11.7, 8.21], "O69": [11.75, 3.27, 4.19], "O70": [9.22, 2.01, 4.72], "O71": [12.84, 6.61, 9.52], "O72": [7.07, 1.95, 2.59], "O73": [10.3, 7.69, 5.16], "O74": [7.84, -1.38, 4.37], "O75": [8.83, 7.29, 0.8], "O76": [4.69, 13.44, 13.09], "O77": [9.98, 12.03, 7.99], "O78": [1.44, 8.76, 0.42], "O79": [9.42, 1.2, 13.67], "O80": [9.31, 9.51, 7.31], "O81": [12.42, 10.51, 11.88], "W82": [10.42, 0.08, 0.76], "W83": [8.84, 8.55, 5.81], "W84": [10.17, 8.3, 1.12], "W85": [11.03, 10.37, 7.79], "W86": [3.24, 5.53, 4.47], "W87": [8.04, 2.96, 0.77], "W88": [10.68, 10.76, 11.52], "W89": [5.53, 9.05, 2.37], "W90": [1.42, 12.69, 8.39], "W91": [2.29, 7.68, 1.8], "W92": [10.35, 13.43, 9.11], "W93": [3.25, 9.88, 10.64], "W94": [4.38, 12.97, 6.67], "W95": [8.23, 11.22, 3.16], "W96": [5.67, 1.24, 1.8], "W97": [0.79, 9.82, 12.6], "W98": [4.19, 11.71, 12.94], "W99": [12.21, 4.47, 5.7], "W100": [10.27, 2.46, 3.47], "W101": [3.35, 1.84, 4.35], "W102": [12.07, 7.75, 4.24], "W103": [3.25, 11.8, 3.35], "W104": [0.23, 1.73, 6.3], "W105": [11.56, 11.19, 2.84], "W106": [6.52, 5.95, 2.47], "W107": [3.18, 10.04, 7.29], "W108": [0.15, 7.91, 7.59]}}, "gap_in_hse06_ev": 3.77, "gap_in_r2scan_ev": 2.73, "levels": [{"charges": "0/−1", "above_valence_edge_in_hse06_ev": 3.43, "below_conduction_edge_in_hse06_ev": 0.33, "above_valence_edge_in_r2scan_ev": 2.66}, {"charges": "−1/−2", "above_valence_edge_in_hse06_ev": 3.95, "below_conduction_edge_in_hse06_ev": -0.18, "above_valence_edge_in_r2scan_ev": 2.91, "notes_on_hse06": ["Here it lies above the conduction edge, so charge −2 is at best metastable."]}, {"charges": "0/−2", "above_valence_edge_in_hse06_ev": 3.69, "below_conduction_edge_in_hse06_ev": 0.08, "above_valence_edge_in_r2scan_ev": 2.79}], "vertical_levels": [{"from_charge": "−1", "to_charge": "0", "above_valence_edge_in_hse06_ev": 2.58, "below_conduction_edge_in_hse06_ev": 1.18}, {"from_charge": "−2", "to_charge": "−1", "above_valence_edge_in_hse06_ev": 3.56, "below_conduction_edge_in_hse06_ev": 0.21}], "u_by_charge_in_hse06_ev": {"−1": 0.51}, "states_in_hse06": [{"charge": "0", "unpaired_electrons": 0, "lowest_of_the_charges_tried_at_fermi_levels": "below 3.43 eV", "unpaired_electrons_tried_in_either_method": [0], "starts": {"HSE06": 1, "r²SCAN": 2}, "largest_force_ev_per_angstrom": 0.018, "relaxed_positions_of_atoms_that_moved_over_0.15_angstrom": {"O13": [5.08, 11.0, 0.35]}}, {"charge": "−1", "unpaired_electrons": 1, "carriers": "bound", "lowest_of_the_charges_tried_at_fermi_levels": "above 3.43 eV", "correction_included_in_hse06_ev": 0.01, "atoms_with_most_spin": [{"atom": "W97", "spin": 0.57, "bonds": "O at 1.81, O at 1.89, O at 1.93, O at 1.94, O at 2.05, O at 2.10 Å"}, {"atom": "W91", "spin": 0.13, "bonds": "O at 1.68, O at 1.84, O at 1.86, O at 1.92, O at 1.94 Å"}], "other_minima": [{"uncorrected_energy_over_this_in_hse06_ev": 0.21, "unpaired_electrons": 1}], "unpaired_electrons_tried_in_either_method": [1], "starts": {"HSE06": 6, "r²SCAN": 8}, "largest_force_ev_per_angstrom": 0.049, "relaxed_positions_of_atoms_that_moved_over_0.15_angstrom": {"O8": [0.71, 8.0, 2.76], "O23": [7.73, 6.08, 3.63], "O55": [2.29, 6.21, 0.89], "O63": [8.79, 14.13, 9.54]}}, {"charge": "−2", "unpaired_electrons": 0, "carriers": "bound", "correction_included_in_hse06_ev": 0.06, "trapped_pairs": [{"what": "a pair of electrons", "mainly_on": [{"atom": "W91", "share": 0.19, "bonds": "O at 1.68, O at 1.88, O at 1.92, O at 1.92, O at 1.94 Å"}, {"atom": "W102", "share": 0.13, "bonds": "O at 1.76, O at 1.83, O at 1.88, O at 1.93, O at 2.05, O at 2.08 Å"}, {"atom": "W97", "share": 0.12, "bonds": "O at 1.80, O at 1.83, O at 1.89, O at 1.98, O at 1.99, O at 2.12 Å"}]}], "unpaired_electrons_tried_in_either_method": [0], "starts": {"HSE06": 1, "r²SCAN": 13}, "largest_force_ev_per_angstrom": 0.04, "relaxed_positions_of_atoms_that_moved_over_0.15_angstrom": {"O13": [5.15, 11.17, 0.25], "O22": [4.11, 8.89, 11.61], "O23": [7.8, 6.05, 3.69], "O25": [4.32, 11.53, 11.01], "O36": [5.59, 8.25, 4.02], "O49": [10.64, 0.97, 2.66], "O55": [2.03, 6.27, 0.84], "O56": [5.04, 5.35, 3.41], "O59": [10.78, 4.36, 6.47], "O64": [2.99, 6.96, 3.38], "O65": [6.26, 7.33, 1.62], "O72": [6.98, 2.07, 2.59], "O75": [8.95, 7.23, 0.68], "O76": [4.5, 13.64, 13.07], "O78": [1.49, 8.94, 0.5], "W89": [5.51, 8.97, 2.5], "W98": [4.17, 11.89, 12.87], "W106": [6.55, 5.82, 2.57]}}]}